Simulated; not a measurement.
{"formula": "CaBi4O9", "space_group": "P2/c", "property": "infrared spectrum", "method": {"name": "r²SCAN, from the harmonic vibrations at Γ and the Born charges", "program": "dft", "known_error": "In our tests of r²SCAN on 200 measured infrared and Raman lines of 41 crystals, half of the frequencies were within 1.6% and nine in ten within 7%, soft ones worst, but no intensity was compared with a measurement."}, "notes": ["By symmetry, the optical modes are 20Ag + 22Bg, seen in Raman spectra alone; and 19Au + 20Bu, seen in infrared spectra alone.", "Only a few kinds of bond are examined in naming a mode's motion, so it may also stretch others.", "The lines are at their harmonic, transverse frequencies. Stability away from Γ wasn't calculated. Intensities are areas, averaged over directions and for a mole of the formula as it's written. A relative one has the largest as 100, and is null where symmetry forbids the line. Brackets give the direction of the field that is absorbed. Only the main shares of the kinetic energy are given.", "The values leave out spin–orbit coupling.", "The remaining notes are on the crystal's structure and ground state.", "The gap in r²SCAN is typically 20 to 30% too narrow, by our tests."], "caution": "Some of these results are doubtful; see the notes after them.", "structure": {"cell": {"a": 8.248, "b": 5.712, "c": 11.406, "beta": 129.98}, "sites": [["Ca", "2e", 0, 0.2399, 0.25], ["Bi", "4g", 0.202, 0.2992, 0.0497], ["Bi", "4g", 0.3882, 0.2491, 0.8541], ["O", "2f", 0.5, 0.4274, 0.25], ["O", "4g", 0.1062, 0.4219, 0.6372], ["O", "4g", 0.1792, 0.0747, 0.1744], ["O", "4g", 0.2694, 0.047, 0.9523], ["O", "4g", 0.2896, 0.4846, 0.4449]], "relaxed_in": "r²SCAN", "starting_structure": "a calculated one from the Materials Project"}, "values": {"infrared_active_lines": 39, "strongest_line_cm-1": 312, "its_intensity_km_per_mol": 1653, "total_intensity_km_per_mol": 12271, "highest_polar_longitudinal_frequency_cm-1": 631, "lines": [{"frequency_cm-1": 56, "symmetry": "Bu (⊥ b)", "relative_intensity": 1, "raman_active": false, "kinetic_energy": "Bi 91%"}, {"frequency_cm-1": 61, "symmetry": "Bg", "relative_intensity": null, "raman_active": true, "kinetic_energy": "Bi 77%, O 22%"}, {"frequency_cm-1": 61, "symmetry": "Ag", "relative_intensity": null, "raman_active": true, "kinetic_energy": "Bi 81%, O 19%"}, {"frequency_cm-1": 68, "symmetry": "Au (∥ b)", "relative_intensity": 10, "raman_active": false, "kinetic_energy": "Bi 91%"}, {"frequency_cm-1": 74, "symmetry": "Au (∥ b)", "relative_intensity": 4, "raman_active": false, "kinetic_energy": "Bi 88%"}, {"frequency_cm-1": 75, "symmetry": "Bg", "relative_intensity": null, "raman_active": true, "kinetic_energy": "Bi 91%"}, {"frequency_cm-1": 77, "symmetry": "Ag", "relative_intensity": null, "raman_active": true, "kinetic_energy": "Bi 94%"}, {"frequency_cm-1": 83, "symmetry": "Bu (⊥ b)", "relative_intensity": 6, "raman_active": false, "kinetic_energy": "Bi 83%, O 17%"}, {"frequency_cm-1": 85, "symmetry": "Bg", "relative_intensity": null, "raman_active": true, "kinetic_energy": "Bi 87%"}, {"frequency_cm-1": 87, "symmetry": "Bg", "relative_intensity": null, "raman_active": true, "kinetic_energy": "Bi 84%"}, {"frequency_cm-1": 88, "symmetry": "Ag", "relative_intensity": null, "raman_active": true, "kinetic_energy": "Bi 95%"}, {"frequency_cm-1": 88, "symmetry": "Au (∥ b)", "relative_intensity": 8, "raman_active": false, "kinetic_energy": "Bi 91%"}, {"frequency_cm-1": 99, "symmetry": "Ag", "relative_intensity": null, "raman_active": true, "kinetic_energy": "Bi 69%, O 17%"}, {"frequency_cm-1": 114, "symmetry": "Bu (⊥ b)", "relative_intensity": 6, "raman_active": false, "kinetic_energy": "Bi 80%, O 18%"}, {"frequency_cm-1": 118, "symmetry": "Bu (⊥ b)", "relative_intensity": 27, "raman_active": false, "kinetic_energy": "O 82%"}, {"frequency_cm-1": 122, "symmetry": "Bu (⊥ b)", "relative_intensity": 2, "raman_active": false, "kinetic_energy": "Bi 58%, O 26%, Ca 17%"}, {"frequency_cm-1": 124, "symmetry": "Bg", "relative_intensity": null, "raman_active": true, "kinetic_energy": "Bi 72%, O 16%"}, {"frequency_cm-1": 127, "symmetry": "Au (∥ b)", "relative_intensity": 0, "raman_active": false, "kinetic_energy": "O 73%, Bi 27%"}, {"frequency_cm-1": 141, "symmetry": "Au (∥ b)", "relative_intensity": 0, "raman_active": false, "kinetic_energy": "Bi 44%, O 39%, Ca 18%"}, {"frequency_cm-1": 144, "symmetry": "Ag", "relative_intensity": null, "raman_active": true, "kinetic_energy": "Bi 63%, O 26%"}, {"frequency_cm-1": 147, "symmetry": "Bg", "relative_intensity": null, "raman_active": true, "kinetic_energy": "O 64%, Ca 24%"}, {"frequency_cm-1": 149, "symmetry": "Bu (⊥ b)", "relative_intensity": 8, "raman_active": false, "kinetic_energy": "O 56%, Bi 25%, Ca 19%"}, {"frequency_cm-1": 154, "symmetry": "Bg", "relative_intensity": null, "raman_active": true, "kinetic_energy": "Bi 82%"}, {"frequency_cm-1": 154, "symmetry": "Ag", "relative_intensity": null, "raman_active": true, "kinetic_energy": "O 76%"}, {"frequency_cm-1": 167, "symmetry": "Au (∥ b)", "relative_intensity": 1, "raman_active": false, "kinetic_energy": "Bi 48%, O 37%"}, {"frequency_cm-1": 169, "symmetry": "Ag", "relative_intensity": null, "raman_active": true, "kinetic_energy": "Bi 80%"}, {"frequency_cm-1": 178, "symmetry": "Bg", "relative_intensity": null, "raman_active": true, "kinetic_energy": "O 67%, Bi 31%"}, {"frequency_cm-1": 180, "symmetry": "Au (∥ b)", "relative_intensity": 0, "raman_active": false, "kinetic_energy": "Bi 52%, Ca 29%, O 19%"}, {"frequency_cm-1": 188, "symmetry": "Bu (⊥ b)", "relative_intensity": 8, "raman_active": false, "kinetic_energy": "O 82%"}, {"frequency_cm-1": 198, "symmetry": "Au (∥ b)", "relative_intensity": 6, "raman_active": false, "kinetic_energy": "O 61%, Bi 34%"}, {"frequency_cm-1": 200, "symmetry": "Ag", "relative_intensity": null, "raman_active": true, "kinetic_energy": "Bi 38%, Ca 36%, O 25%"}, {"frequency_cm-1": 203, "symmetry": "Bg", "relative_intensity": null, "raman_active": true, "kinetic_energy": "Ca 70%, O 22%"}, {"frequency_cm-1": 203, "symmetry": "Bu (⊥ b)", "relative_intensity": 8, "raman_active": false, "kinetic_energy": "Ca 60%, O 21%, Bi 19%"}, {"frequency_cm-1": 214, "symmetry": "Ag", "relative_intensity": null, "raman_active": true, "kinetic_energy": "O 81%, Bi 18%"}, {"frequency_cm-1": 217, "symmetry": "Au (∥ b)", "relative_intensity": 3, "raman_active": false, "kinetic_energy": "O 83%"}, {"frequency_cm-1": 231, "symmetry": "Bg", "relative_intensity": null, "raman_active": true, "kinetic_energy": "O 84%"}, {"frequency_cm-1": 233, "symmetry": "Bu (⊥ b)", "relative_intensity": 46, "raman_active": false, "kinetic_energy": "O 85%"}, {"frequency_cm-1": 239, "symmetry": "Ag", "relative_intensity": null, "raman_active": true, "kinetic_energy": "O 75%, Bi 19%"}, {"frequency_cm-1": 239, "symmetry": "Bg", "relative_intensity": null, "raman_active": true, "kinetic_energy": "Ca 46%, O 40%"}, {"frequency_cm-1": 248, "symmetry": "Bu (⊥ b)", "relative_intensity": 35, "raman_active": false, "kinetic_energy": "O 48%, Ca 29%, Bi 23%"}, {"frequency_cm-1": 261, "symmetry": "Bg", "relative_intensity": null, "raman_active": true, "kinetic_energy": "O 93%"}, {"frequency_cm-1": 271, "symmetry": "Au (∥ b)", "relative_intensity": 16, "raman_active": false, "kinetic_energy": "O 82%"}, {"frequency_cm-1": 289, "symmetry": "Bu (⊥ b)", "relative_intensity": 64, "raman_active": false, "kinetic_energy": "O 70%, Ca 27%"}, {"frequency_cm-1": 300, "symmetry": "Ag", "relative_intensity": null, "raman_active": true, "kinetic_energy": "O 86%"}, {"frequency_cm-1": 312, "symmetry": "Ag", "relative_intensity": null, "raman_active": true, "kinetic_energy": "O 99%"}, {"frequency_cm-1": 312, "symmetry": "Au (∥ b)", "relative_intensity": 100, "raman_active": false, "kinetic_energy": "O 92%", "motion": "stretches Bi–O"}, {"frequency_cm-1": 314, "symmetry": "Bg", "relative_intensity": null, "raman_active": true, "kinetic_energy": "O 82%, Ca 17%"}, {"frequency_cm-1": 316, "symmetry": "Bu (⊥ b)", "relative_intensity": 64, "raman_active": false, "kinetic_energy": "O 94%"}, {"frequency_cm-1": 327, "symmetry": "Au (∥ b)", "relative_intensity": 16, "raman_active": false, "kinetic_energy": "O 95%"}, {"frequency_cm-1": 333, "symmetry": "Bg", "relative_intensity": null, "raman_active": true, "kinetic_energy": "O 95%"}, {"frequency_cm-1": 351, "symmetry": "Ag", "relative_intensity": null, "raman_active": true, "kinetic_energy": "O 92%", "motion": "stretches Bi–O"}, {"frequency_cm-1": 351, "symmetry": "Bu (⊥ b)", "relative_intensity": 5, "raman_active": false, "kinetic_energy": "O 91%", "motion": "stretches Bi–O"}, {"frequency_cm-1": 364, "symmetry": "Bg", "relative_intensity": null, "raman_active": true, "kinetic_energy": "O 93%", "motion": "stretches Bi–O"}, {"frequency_cm-1": 364, "symmetry": "Au (∥ b)", "relative_intensity": 19, "raman_active": false, "kinetic_energy": "O 97%", "motion": "stretches Bi–O"}, {"frequency_cm-1": 378, "symmetry": "Bu (⊥ b)", "relative_intensity": 9, "raman_active": false, "kinetic_energy": "O 94%"}, {"frequency_cm-1": 392, "symmetry": "Ag", "relative_intensity": null, "raman_active": true, "kinetic_energy": "O 97%", "motion": "stretches Bi–O"}, {"frequency_cm-1": 398, "symmetry": "Au (∥ b)", "relative_intensity": 24, "raman_active": false, "kinetic_energy": "O 95%"}, {"frequency_cm-1": 405, "symmetry": "Bg", "relative_intensity": null, "raman_active": true, "kinetic_energy": "O 97%", "motion": "stretches Bi–O"}, {"frequency_cm-1": 410, "symmetry": "Bu (⊥ b)", "relative_intensity": 16, "raman_active": false, "kinetic_energy": "O 96%", "motion": "stretches Bi–O"}, {"frequency_cm-1": 415, "symmetry": "Ag", "relative_intensity": null, "raman_active": true, "kinetic_energy": "O 95%", "motion": "stretches Bi–O"}, {"frequency_cm-1": 415, "symmetry": "Au (∥ b)", "relative_intensity": 0, "raman_active": false, "kinetic_energy": "O 99%", "motion": "stretches Bi–O"}, {"frequency_cm-1": 428, "symmetry": "Bu (⊥ b)", "relative_intensity": 85, "raman_active": false, "kinetic_energy": "O 97%", "motion": "stretches Bi–O"}, {"frequency_cm-1": 429, "symmetry": "Bg", "relative_intensity": null, "raman_active": true, "kinetic_energy": "O 98%", "motion": "stretches Bi–O"}, {"frequency_cm-1": 436, "symmetry": "Ag", "relative_intensity": null, "raman_active": true, "kinetic_energy": "O 99%", "motion": "stretches Bi–O"}, {"frequency_cm-1": 455, "symmetry": "Ag", "relative_intensity": null, "raman_active": true, "kinetic_energy": "O 98%", "motion": "stretches Bi–O"}, {"frequency_cm-1": 457, "symmetry": "Bg", "relative_intensity": null, "raman_active": true, "kinetic_energy": "O 96%", "motion": "stretches Bi–O"}, {"frequency_cm-1": 465, "symmetry": "Au (∥ b)", "relative_intensity": 12, "raman_active": false, "kinetic_energy": "O 97%", "motion": "stretches Bi–O"}, {"frequency_cm-1": 504, "symmetry": "Bu (⊥ b)", "relative_intensity": 77, "raman_active": false, "kinetic_energy": "O 97%", "motion": "stretches Bi–O"}, {"frequency_cm-1": 517, "symmetry": "Bu (⊥ b)", "relative_intensity": 18, "raman_active": false, "kinetic_energy": "O 98%", "motion": "stretches Bi–O"}, {"frequency_cm-1": 519, "symmetry": "Bg", "relative_intensity": null, "raman_active": true, "kinetic_energy": "O 97%", "motion": "stretches Bi–O"}, {"frequency_cm-1": 523, "symmetry": "Ag", "relative_intensity": null, "raman_active": true, "kinetic_energy": "O 97%", "motion": "stretches Bi–O"}, {"frequency_cm-1": 535, "symmetry": "Au (∥ b)", "relative_intensity": 0, "raman_active": false, "kinetic_energy": "O 98%", "motion": "stretches Bi–O"}, {"frequency_cm-1": 567, "symmetry": "Au (∥ b)", "relative_intensity": 0, "raman_active": false, "kinetic_energy": "O 95%", "motion": "stretches Bi–O"}, {"frequency_cm-1": 575, "symmetry": "Bu (⊥ b)", "relative_intensity": 15, "raman_active": false, "kinetic_energy": "O 95%", "motion": "stretches Bi–O"}, {"frequency_cm-1": 577, "symmetry": "Bg", "relative_intensity": null, "raman_active": true, "kinetic_energy": "O 95%", "motion": "stretches Bi–O"}, {"frequency_cm-1": 580, "symmetry": "Ag", "relative_intensity": null, "raman_active": true, "kinetic_energy": "O 96%", "motion": "stretches Bi–O"}, {"frequency_cm-1": 605, "symmetry": "Au (∥ b)", "relative_intensity": 14, "raman_active": false, "kinetic_energy": "O 95%", "motion": "stretches Bi–O"}, {"frequency_cm-1": 607, "symmetry": "Bg", "relative_intensity": null, "raman_active": true, "kinetic_energy": "O 97%", "motion": "stretches Bi–O"}, {"frequency_cm-1": 611, "symmetry": "Ag", "relative_intensity": null, "raman_active": true, "kinetic_energy": "O 99%", "motion": "stretches Bi–O"}, {"frequency_cm-1": 618, "symmetry": "Bu (⊥ b)", "relative_intensity": 6, "raman_active": false, "kinetic_energy": "O 99%", "motion": "stretches Bi–O"}, {"frequency_cm-1": 624, "symmetry": "Bg", "relative_intensity": null, "raman_active": true, "kinetic_energy": "O 97%", "motion": "stretches Bi–O"}]}, "ground_state": {"method": "r²SCAN", "program": "dft", "energy_above_hull_meV_per_atom": 26, "magnetic_order": "none"}, "notes_on_the_results": {"notes": ["The second strongest line, at 428 cm⁻¹, is 85% as strong as the strongest, so a small error could make them change places.", "The Born charges, as means over directions and each element's atoms, are 2.56 for Ca, 4.76 for Bi and −2.40 for O. A line's dipole needn't follow from the mean Born charges, since their principal values run from 3.66 to 5.61 for Bi and from −3.76 to −1.33 for O."]}, "run_times": {"this_property": ["r²SCAN DFPT Γ-point phonons, permittivity and Born charges with their ground state (28 atoms, 48 k-points, further k-points of its own for the field's response): 8 s on one H100 GPU."]}}